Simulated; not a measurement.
{"formula": "Cu2TiSe3", "space_group": "C2/m", "property": "point defect", "of": {"defect": "Al on Ti's site"}, "method": {"name": "HSE06 supercell at one k-point, with the atoms held where r²SCAN left them after a search in PBEsol, and corrected for its size", "program": "VASP 6.6.1, with our DFT code for the band gap and the permittivities, our DFT code for the step to the valence-band top, and pydefect 0.10.1 for the correction", "known_error": "Only two deep acceptors' levels were checked, which were 0.06 and 0.13 eV deeper than measured. Any check of this hybrid's levels against measurement, here or in the notes, used r²SCAN's step from the supercell's highest filled level to the valence-band top. None was repeated with the hybrid's own step, which is used here. That step is calculated in our DFT code, and is taken to be the same in VASP."}, "notes": ["Charges from +1 to −1 were calculated, in a supercell of 48 atoms whose images lie 10.1 Å apart. There, at one mean-value k-point, away from Γ, VASP relaxed nine defect structures with PBEsol, and then, with r²SCAN, the best at each charge that the defect held. A relaxation stops, often at its first step in the second functional, once it is predicted to gain under 4 meV more in the first or 8 meV in the second, and that gain is counted. One that runs out of steps may have up to 50 meV left. The size correction (after Kumagai and Oba) uses a static permittivity of 12 to 31 by axis, from our DFT code's perturbation theory with r²SCAN. That functional gives this crystal a direct gap of only 0.47 eV, so the permittivity is a rough one, from a coarse k-mesh that avoids the points of high symmetry.", "Only the nearest neighbours are listed, so longer bonds may be left out.", "The remaining notes are on the crystal's structure and ground state.", "r²SCAN puts Cu's and Ag's filled d levels too high, so such a compound's gap is typically 0.6 to 1.1 eV too narrow, and can close."], "caution": "Some of these results are doubtful; see the notes after them.", "values": {"host_band_gap_eV": 0.84, "stable_charges": [0, -1], "transition_levels": [{"charges": "0/-1", "above_valence_band_eV": null, "below_conduction_band_eV": null}]}, "structure": {"cell": {"a": 18.724, "b": 3.758, "c": 6.691, "beta": 95.09}, "sites": [["Cu", "4i", 0.0418, 0, 0.1635], ["Cu", "4i", 0.2898, 0, 0.5626], ["Ti", "4i", 0.3532, 0, 0.9427], ["Se", "4i", 0.0901, 0, 0.8431], ["Se", "4i", 0.2448, 0, 0.2107], ["Se", "4i", 0.4172, 0, 0.6409]], "relaxed_in": "r²SCAN", "starting_structure": "a calculated one, made by putting other elements into a structure from the Materials Project or the Crystallography Open Database and relaxing it with the learned potential PET-OMat"}, "ground_state": {"method": "r²SCAN", "program": "our DFT code", "energy_above_hull_meV_per_atom": 0, "magnetic_order": "none"}, "notes_on_the_results": {"notes": ["VASP then ran HSE06 on three of the defect's structures and on the perfect cell, with the atoms held. Those are the states that were stable in r²SCAN or might become so, and the hybrid hasn't tested any other charge. The valence-band top is the perfect cell's highest level, moved by HSE06's own step from its k-point to the true top, and the gap of 0.8 eV is HSE06's by our DFT code. The step from the perfect cell's highest filled level to the valence-band top is 0.24 eV, by two HSE06 runs in our DFT code on r²SCAN's structures: the perfect supercell at its one k-point, and the crystal's own cell on a k-mesh. Having only one k-point shifts that level, usually downwards through the exact exchange, and counting the step from it cancels that error.", "A carrier is widely spread in the hybrid. In so small a cell its exchange with itself and the size correction then make its level too deep, so that isn't settled. In our tests such acceptors came out 0.15 to 0.35 eV deeper than measured.", "As the Fermi level rises through the gap, the defect's charge goes from 0 to −1. (0/−1) isn't settled, and came out 0.15 eV above the valence-band top and 0.69 eV below the conduction-band bottom. No positive state was found to be stable in the gap (though the crossing (+1/0) lies only 0.01 eV inside the valence band).", "At a charge of −1, it has 6 Se at 2.46 to 2.86 Å and 3 Cu at 2.65 to 2.97 Å, where Ti had 6 Se at 2.44 to 2.83 Å and 3 Cu at 2.71 to 2.85 Å. At a charge of 0, with one unpaired electron and 45% of the atoms' spin on one Se, two Cu and three Ti, it has 5 Se at 2.45 to 2.95 Å and 3 Cu at 2.60 to 2.96 Å, where Ti had 6 Se at 2.44 to 2.83 Å and 3 Cu at 2.71 to 2.85 Å (of which 1 Se is now 3.01 Å away).", "At a charge of 0 a carrier has a wide orbital, which in so small a cell gains up to 0.14 eV too much by exchange with itself, so it may be bound that much less."]}, "run_times": {"this_property": ["Our DFT code, r²SCAN single point (12 atoms, 36 k-points): 9 s on 4 vCPUs (Intel Xeon).", "Our DFT code, HSE06 single point with band energies (12 atoms, 80 k-points, bands at 4 k-points): 4.3 min on 16 vCPUs (AMD EPYC).", "Our DFT code, HSE06 single point (12 atoms, 80 k-points): 3.1 min on 16 vCPUs (AMD EPYC).", "Our DFT code, r²SCAN single point with band energies (12 atoms, 135 k-points, bands at 4 k-points): 23 s on 4 vCPUs (Intel Xeon).", "Our DFT code, r²SCAN DFPT permittivity and Born charges with their ground state (12 atoms, 36 k-points): 3.6 min on 16 vCPUs (AMD EPYC).", "Our DFT code, r²SCAN DFPT Γ-point phonons with their ground state (12 atoms, 36 k-points): 16 min on 16 vCPUs (AMD EPYC).", "pydefect, finite-size charge corrections, 10 runs: 2 to 3 s each on 4 vCPUs (AMD EPYC), summing to 26 s.", "Our DFT code, HSE06 single point of the perfect supercell for the step to the valence-band top (48 atoms, 1 k-point): 53 s on 16 vCPUs (Intel Xeon).", "Our DFT code, HSE06 single point with band edges for the step to the valence-band top (12 atoms, 84 k-points): 46 s on 16 vCPUs (Intel Xeon).", "Its runs, timed or not, include those on the perfect crystal, and the semilocal search for the defect's structures."]}}